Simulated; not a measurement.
{"property": "binding of a point defect to a dislocation", "host": "SiC", "host_structure": "zinc-blende", "dislocation": "90° Shockley partial", "burgers_vector": "1/6⟨112⟩, 1.78 Å long", "line": "⟨110⟩", "glide_plane": "{111}", "core": "Si core", "form": "glide set, with the double-period reconstruction", "defect": "B in place of C", "series": ["Substitutes for C, and its vacancy, at the 90° Shockley partial (Si core; double period) in 3C-SiC, by defect", "B in place of C at the dislocations of 3C-SiC, by dislocation"], "definition": "The defect's energy in the perfect crystal less that at its best place found at the core, each over the same cell without it, so that a positive value means attraction. The defect is defined by the atoms added and removed, and may take any shape. The main value has the Fermi level at the middle of each method's own gap, and on each side the charge that HSE06 makes stable there, among those found. The cores' own bands keep their filling.", "cell": "A periodic cell of 576 atoms, 12.3 Å long along the line, has two straight dislocations of opposite sign, joined by a ribbon of intrinsic stacking fault. Each lies 15 Å from the nearest other, and the cell was strained to cancel its mean stress, except along the line. The two cores are chemically unlike. One dislocation takes the defect.", "method": "Plane-wave PAW DFT in our DFT code, at 0 K, with no vibrations or spin–orbit coupling. Every run has a cutoff of 330 eV (the middle of its fade, and below the program's default for many elements) and Gaussian smearing of 0.01 eV. r²SCAN relaxed the structures, at its own lattice. The values in HSE06 and a dielectric-dependent r²SCAN hybrid (15.3% exact exchange, which is 1/ε∞ in r²SCAN) are single points on those. Each supercell's energy follows our DFT code's search for lower electronic states, magnetic ones included. The reference is a perfect supercell of 576 atoms with the same length along the line. Forces are under 0.02 eV/Å, at the k-point (¼, ¼, ¼). Charged cells have Kumagai and Oba's correction, with r²SCAN's static permittivity (a mean of 9.8), and the two cells are aligned by the potential at the atoms farthest from the cores. A charge counts only where our own test finds its carriers bound to the defect, and not spread through the cell or along a core. A carrier that only a hybrid's own relaxation would trap is missed.", "search": "At the core the learned potential PET-MAD made 66 relaxations, from unlike sites and from random leaps. At each charge of the main search another learned potential relaxed 46 starts. DFT relaxed 23 structures: the lowest of those and some sites picked for their strain or bonding, and at other charges its own lowest and some with a bond opened. The perfect crystal was searched likewise, with 6 in DFT.", "known_errors": "This kind of calculation missed its small check against measurements. In Si, r²SCAN binds neutral O 44% and neutral B 90% more strongly than measured, and neutral Au 53% more weakly, though measurements average over sites. A weaker check of sites, mostly against images of nitride alloys, passed with 9 of 10: in eight cases in GaN, AlN and diamond (four from one experiment) r²SCAN puts the solute on the observed side of the core, as its size alone would, and in GaN it picks the dislocation that gathers more Al, but not the one that gathers more Mg. Binding energies in other hosts, and the charge levels, are unchecked. In 15 repeats, a cell with 1.8 times the atoms changed r²SCAN's binding by 0.025 eV (3%) on average, and by up to 0.08 eV (20%) for a charged dopant in GaAs. In 5, a longer line changed it by 0.016 eV (1%) on average. In 29 random cases, two searches from different seeds, one twice as wide and neither with exchanges of atoms, gave main values within 0.05 eV in 25. For a vacancy and an interstitial in SiC they differed by 0.6 and 0.7 eV (19 and 66%). In 6 cases the energy at some charge differed by over 0.1 eV, so the other charges and the levels are less sure. On 67 bindings in 14 semiconductors, r²SCAN in VASP differed by 0.024 eV (2%) on average, and at most by 0.18 eV (43%), for Cu in InP. That leaves out five in which VASP ended in another spin state, and those in which it gave no value. In 58 tests of r²SCAN, PBEsol and RPBE on small cells, these settings gave forces within 0.5% of those at 600 eV with the default cores.", "charge": {"at_the_core": 1, "in_the_perfect_crystal": -1}, "binding_energy_eV": {"r²SCAN": 1.53, "HSE06": 1.78, "dielectric-dependent r²SCAN hybrid": 1.67}, "agreement": "All find attraction. They span 0.25 eV, or 15% of their mean size.", "by_charge": {"+3": {"r²SCAN at the core": "3 Si at 1.88–1.97 Å, 0.0 μB, but not stable while the clean core is neutral, so the core itself may hold these carriers", "r²SCAN in the perfect crystal": "leaves holes in a band"}, "+2": {"r²SCAN at the core": "3 Si at 1.88–1.98 Å, 1.0 μB, but not stable while the clean core is neutral, so the core itself may hold these carriers", "r²SCAN in the perfect crystal": "not calculated"}, "+1": {"r²SCAN at the core": "3 Si at 1.88–1.99 Å, 0.0 μB", "r²SCAN in the perfect crystal": "4 Si at 1.92–1.98 Å, 2.0 μB", "binding_eV": {"r²SCAN": 2.81, "HSE06": 3.21}}, "0": {"r²SCAN at the core": "4 Si at 1.91–2.05 Å, 1.0 μB", "r²SCAN in the perfect crystal": "4 Si at 1.92–1.99 Å, 1.0 μB", "binding_eV": {"r²SCAN": 1.56}}, "−1": {"r²SCAN at the core": "4 Si at 1.95–2.03 Å, 0.0 μB", "r²SCAN in the perfect crystal": "4 Si at 1.91 Å, 0.0 μB", "binding_eV": {"r²SCAN": 1.02, "HSE06": 1.05}}}, "charge_levels": {"about": "Transitions between the charges that count, in eV above the perfect crystal's valence edge, so with no shallow, hydrogen-like ones. HSE06 has only the charges that r²SCAN makes stable, or nearly so, in or near its gap, at the core or in the crystal. The core's are given only within the window in which the clean core stays neutral, as judged by the clean array's bands and by opening a bond to trap two carriers.", "r²SCAN": {"crystal's_gap": 1.72, "in_the_perfect_crystal": {"+1/0": 0.03, "0/−1": 0.42}, "window": [0.52, 1.72], "at_the_core": {"+1/−1": 1.12}, "binding_eV_with_the_Fermi_level_at_the_window's_ends": [2.22, 1.02]}, "HSE06": {"crystal's_gap": 2.23, "in_the_perfect_crystal": {"+1/0": 0.13, "0/−1": 0.67}, "window": [0.64, 2.23], "at_the_core": {"+1/−1": 1.48}, "binding_eV_with_the_Fermi_level_at_the_window's_ends": [2.7, 1.05]}}, "by_place": {"about": "r²SCAN's binding at each unlike place that it relaxed, with the charge −1 there and in the perfect crystal.", "columns": ["x from the core's middle (Å)", "y", "the clean site's volume (% over the crystal's)", "nearest atoms", "binding (eV)"], "rows": [[-2.1, -2.3, 11.9, "4 Si at 1.95–2.03 Å", 1.02], [0.7, -2.4, 7.6, "4 Si at 1.92–2.02 Å", 0.76], [-0.9, 0.0, 2.5, "4 Si at 1.91–1.96 Å", 0.49], [-8.4, -7.6, 0.3, "4 Si at 1.91 Å", 0.04, "between the dislocations"], [-0.7, 0.0, 0.9, "4 Si at 1.94–1.98 Å", 0.0], [2.3, 2.6, -4.4, "4 Si at 1.87–1.89 Å", -0.33]]}, "structures_in_r²SCAN": {"about": "Of the main states. Atoms are given in Å from the guest, with z along the line, and at the core y normal to {111}. The crystal's nearest neighbours are 1.89 Å apart. A Löwdin charge depends on its basis, and suits only a comparison of the two places.", "clean_core": {"period_ang": 6.16, "in_6.16_ang_of_line": {"rings_of_3_4_5_or_7_atoms": {"5": 4, "7": 8}, "atoms_without_their_four_usual_neighbours": {"Si bonded to 3 C and 1 Si": 4}}, "shortest_and_longest_bonds_ang": {"Si–C": [1.84, 2.04], "Si–Si": [2.34, 2.34]}, "least_and_greatest_bond_angle_deg": [94, 134]}, "at_the_core": {"ang_from_the_core's_middle": 0.4, "side": "level with its middle", "clean_site's_Voronoi_volume_percent_over_the_crystal's": 2.5, "clean_site's_neighbours": {"Si": 4}, "electron's_potential_energy_at_the_clean_site_over_the_far_atoms'_eV": -0.23, "nearest_atoms": "3 Si at 1.88–1.99 Å", "ang_off_its_site": 0.51, "host_atoms_that_moved_over_0.3_bonds": 0, "Lowdin_charge_e": -0.93, "moment_added_to_the_cell_muB": 0.0, "charge_correction_eV": 0.09, "atoms": ["B 0.00 0.00 0.00", "Si 0.14 0.82 1.69", "Si 0.12 -1.96 0.14", "Si -0.19 0.81 -1.81", "Si -2.26 0.72 0.22", "Si 2.47 0.70 0.17", "C 0.08 2.63 -1.45", "C -1.75 -2.52 0.19", "C 1.11 -2.54 -1.39", "C 0.07 2.62 1.71", "C 0.77 -0.02 -3.14", "C 1.11 -2.54 1.68", "C 0.75 -0.03 3.19", "Si -0.75 3.22 0.12", "C -3.09 -0.01 -1.26"]}, "in_the_perfect_crystal": {"nearest_atoms": "4 Si at 1.91 Å", "ang_off_its_site": 0.0, "host_atoms_that_moved_over_0.3_bonds": 0, "Lowdin_charge_e": -1.14, "moment_added_to_the_cell_muB": 0.0, "charge_correction_eV": 0.1, "atoms": ["B 0.00 0.00 0.00", "Si -0.90 0.64 1.56", "Si -0.90 0.64 -1.56", "Si 0.00 -1.91 0.00", "Si 1.80 0.64 0.00", "C 0.00 0.00 3.11", "C 0.00 0.00 -3.11", "C -1.80 -2.54 0.00", "C 0.90 -2.54 1.55", "C 2.70 0.00 1.55", "C 0.90 -2.54 -1.55", "C 2.70 0.00 -1.55", "C -2.70 0.00 1.56", "C 1.80 2.54 0.00", "C -0.90 2.54 1.56", "C -0.90 2.54 -1.56", "C -2.70 0.00 -1.56"]}}, "run_times": ["r²SCAN relaxation of the host alone in the dipole's cell, with a search for lower electronic states, in our DFT code (576 atoms): 19 s on one H100.", "a search of a defect's sites and shapes, with the learned potential PET-MAD, 2 runs (576 atoms): 190 to 321 s each on 16 vCPUs (AMD EPYC, Intel Xeon).", "r²SCAN relaxation of the defect in the dipole's cell, with a search for lower electronic states, in our DFT code, 23 runs (576 atoms): 18 to 77 s each on one H100.", "relaxations with a learned potential, and not DFT, 9 runs (576 atoms): 6 to 14 s each on one shared H100.", "r²SCAN relaxation of the host after the guest has left, in the dipole's cell, with a search for lower electronic states, in our DFT code (576 atoms): 23 s on one H100.", "HSE06 single point of the defect in the dipole's cell, with a search for lower electronic states, in our DFT code, 4 runs (576 atoms): 29 to 33 s each on one H100.", "HSE06 single point of the host alone in the dipole's cell, with a search for lower electronic states, in our DFT code (576 atoms): 29 s on one H100.", "r²SCAN relaxation of carriers that the clean core traps, in the dipole's cell, with a search for lower electronic states, in our DFT code, 2 runs (576 atoms): 20 to 21 s each on one H100.", "HSE06 single point of carriers that the clean core traps, in the dipole's cell, with a search for lower electronic states, in our DFT code (576 atoms): 29 s on one H100.", "dielectric-dependent r²SCAN hybrid single point of the defect in the dipole's cell, with a search for lower electronic states, in our DFT code (576 atoms): 38 s on one H100.", "dielectric-dependent r²SCAN hybrid single point of the host alone in the dipole's cell, with a search for lower electronic states, in our DFT code (576 atoms): 43 s on one H100.", "r²SCAN relaxation of the host alone in the perfect supercell, with a search for lower electronic states, in our DFT code (576 atoms): 245 s on 16 vCPUs (AMD EPYC).", "r²SCAN relaxation of the defect in the perfect supercell, with a search for lower electronic states, in our DFT code, 6 runs (576 atoms): 17 to 122 s each on one H100.", "HSE06 single point of the defect in the perfect supercell, with a search for lower electronic states, in our DFT code, 3 runs (576 atoms): 30 to 36 s each on one H100.", "HSE06 single point of the host alone in the perfect supercell, with a search for lower electronic states, in our DFT code (576 atoms): 29 s on one H200.", "dielectric-dependent r²SCAN hybrid single point of the defect in the perfect supercell, with a search for lower electronic states, in our DFT code (576 atoms): 38 s on one H100.", "dielectric-dependent r²SCAN hybrid single point of the host alone in the perfect supercell, with a search for lower electronic states, in our DFT code (576 atoms): 36 s on one H200."]}